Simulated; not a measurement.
{"series": "the step X–H → bare X + H in a nearby bond, in a cell of charge +1 (X is the site's own atom), at the dangling bonds in a stack of Si₄O₅N₂ on Si(001)", "what_changes": "the site", "about": "These values are gathered from the members' own records, and the series may have further members that aren't given here. A pair of members is compared in the methods that have both. The methods disagree on it if two put it in opposite orders, each by more than any stated margin, and it's otherwise too close to tell if one is within that margin. Signs are counted likewise. A percentage is null where the mean size is within the margin. Agreement between methods doesn't show that they're right.", "quantities": [{"quantity": "the reverse barrier, in eV", "methods_and_checks": ["Plane-wave PAW DFT, with waves that fade out about a cutoff of 510 eV and end at 561, the one k-point (¼, ¼, ¼) and 0.01 eV of Gaussian smearing. A learned potential proposed each route, and r²SCAN and HSE06 each relaxed its ends and its elastic band, unless a member's note says otherwise. The other hybrids are single points on HSE06's path, and the other functionals on r²SCAN's. Each member has its own lowest route, so the partner atoms can differ, as well as what the series changes. A route has a start and an end. Each is this route's own local minimum, with the reactants or the products side by side, and their lowest form can lie well under it. Against 10 measured activation energies of H₂'s reaction with dangling bonds and of the H's loss, with zero-point terms, HSE06 was 0.35 eV off on average (16% of their size). That missed our marks, but beat predicting no change between like cases. The others' mean misses were: HISS 0.36 eV (17%), r²SCAN 0.39 eV (18%). At the Si and Ge of a channel, its barriers counted from H₂ in the gas were on average 0.33 eV too low (21%), and its energies to free an H atom 0.48 eV too high (18%). Some of the measured barriers count from H₂ dissolved in the oxide, which could move that first error by 0.1 eV (6%) either way. Those are all in Si, SiGe, SiC or SiO₂, and no other material's, passivant's or step's energy was checked."], "members": [{"member": "a dangling bond on Si, backed by three Si (a centre of the Pb family), at H119, 0.9 Å into the Si from interface 1, Si(001) under Si₄O₅N₂", "note": "In r²SCAN another route's end, with the products placed otherwise, lies 0.16 eV under this one's, so the barrier from there is that much higher.", "HSE06": 0.43, "HISS": 0.54, "r²SCAN": 0.42}, {"member": "a dangling bond on Si, backed by three Si (a model of the Pb1 centre), at H122, 1.0 Å into the Si from interface 2, Si(001) under Si₄O₅N₂", "note": "In r²SCAN another route's end, with the products placed otherwise, lies 0.51 eV under this one's, so the barrier from there is that much higher.", "HSE06": 0.23, "HISS": 0.35, "r²SCAN": 0.18}], "agreement": {"margin": 0.05, "all methods": {"on_each_member's_sign": {"agree": 2, "disagree": 0}, "on_each_pair's_order": {"agree": 1, "disagree": 0}}, "HISS against HSE06": {"on_each_member's_sign": {"agree": 2, "disagree": 0}, "on_each_pair's_order": {"agree": 1, "disagree": 0}, "mean_difference": 0.115, "mean_absolute_difference_as_percent_of_the_mean_size": 34.8, "mean_absolute_difference_in_changes_between_members_as_percent_of_their_mean_size": 5.0}, "r²SCAN against HSE06": {"on_each_member's_sign": {"agree": 2, "disagree": 0}, "on_each_pair's_order": {"agree": 1, "disagree": 0}, "mean_difference": -0.03, "mean_absolute_difference_as_percent_of_the_mean_size": 9.1, "mean_absolute_difference_in_changes_between_members_as_percent_of_their_mean_size": 20.0}}}, {"quantity": "the top's height over the separated reactants, with the site neutral, any molecule in the gas and any carrier at the band edge of Si, in eV", "methods_and_checks": ["Plane-wave PAW DFT, with waves that fade out about a cutoff of 510 eV and end at 561, the one k-point (¼, ¼, ¼) and 0.01 eV of Gaussian smearing. A learned potential proposed each route, and r²SCAN and HSE06 each relaxed its ends and its elastic band, unless a member's note says otherwise. The other hybrids are single points on HSE06's path, and the other functionals on r²SCAN's. Each member has its own lowest route, so the partner atoms can differ, as well as what the series changes. A route has a start and an end. Each is this route's own local minimum, with the reactants or the products side by side, and their lowest form can lie well under it. Against 10 measured activation energies of H₂'s reaction with dangling bonds and of the H's loss, with zero-point terms, HSE06 was 0.35 eV off on average (16% of their size). That missed our marks, but beat predicting no change between like cases. The others' mean misses were: HISS 0.36 eV (17%), r²SCAN 0.39 eV (18%). At the Si and Ge of a channel, its barriers counted from H₂ in the gas were on average 0.33 eV too low (21%), and its energies to free an H atom 0.48 eV too high (18%). Some of the measured barriers count from H₂ dissolved in the oxide, which could move that first error by 0.1 eV (6%) either way. Those are all in Si, SiGe, SiC or SiO₂, and no other material's, passivant's or step's energy was checked."], "members": [{"member": "a dangling bond on Si, backed by three Si (a centre of the Pb family), at H119, 0.9 Å into the Si from interface 1, Si(001) under Si₄O₅N₂", "note": "In r²SCAN another route's end, with the products placed otherwise, lies 0.16 eV under this one's, so the barrier from there is that much higher.", "HSE06": 2.1, "HISS": 2.07, "r²SCAN": 2.22}, {"member": "a dangling bond on Si, backed by three Si (a model of the Pb1 centre), at H122, 1.0 Å into the Si from interface 2, Si(001) under Si₄O₅N₂", "note": "In r²SCAN another route's end, with the products placed otherwise, lies 0.51 eV under this one's, so the barrier from there is that much higher.", "HSE06": 2.05, "HISS": 2.09, "r²SCAN": 2.17}], "agreement": {"margin": 0.05, "all methods": {"on_each_member's_sign": {"agree": 2, "disagree": 0}, "on_each_pair's_order": {"agree": 0, "disagree": 0, "too_close_to_tell": 1}}, "HISS against HSE06": {"on_each_member's_sign": {"agree": 2, "disagree": 0}, "on_each_pair's_order": {"agree": 0, "disagree": 0, "too_close_to_tell": 1}, "mean_difference": 0.005, "mean_absolute_difference_as_percent_of_the_mean_size": 1.7, "mean_absolute_difference_in_changes_between_members_as_percent_of_their_mean_size": 140.0}, "r²SCAN against HSE06": {"on_each_member's_sign": {"agree": 2, "disagree": 0}, "on_each_pair's_order": {"agree": 0, "disagree": 0, "too_close_to_tell": 1}, "mean_difference": 0.12, "mean_absolute_difference_as_percent_of_the_mean_size": 5.8, "mean_absolute_difference_in_changes_between_members_as_percent_of_their_mean_size": 0.0}}}]}